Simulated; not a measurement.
{"formula": "C12H22O4", "space_group": "P-1", "property": "Bader charges", "method": {"name": "r²SCAN+rVV10, with Bader's analysis of the density", "program": "our DFT code", "known_error": "In our tests on over 100 crystals, our DFT code's and VASP's mean charges of an element differed by 0.01 e in the median, and by about 0.3 e at most, in perchlorates, where our DFT code's match a calculation with all the electrons."}, "notes": ["Sites are numbered by element in the order of the structure's list, and are given only where an element's atoms differ by 0.05 e or more.", "A Bader charge is not an oxidation state: in a salt it's usually smaller, and in an alloy it also counts how the atoms share the space.", "Our own script averages the atoms' charges, and gives any maximum of the density on a bond between two like atoms of a non-metal or metalloid to those atoms.", "The remaining notes are on the crystal's structure and ground state.", "In a crystal of molecules, the gap in r²SCAN+rVV10 was typically 35 to 45% narrower than by G₀W₀ in our tests."], "values": {"mean_charges_e": {"C": 0.33, "H": 0.02, "O": -1.12}, "charges_of_unlike_sites_e": {"C1": -0.01, "C2": 0.48, "C3": 1.03, "C4": -0.03, "C5": 0.02, "C6": 1.03, "C7": 0.02, "C8": 0.02, "C9": 0.48, "C10": 0.48, "C11": 0.49, "C12": 0.02, "H1": 0.05, "H2": 0.05, "H3": 0.02, "H4": 0.03, "H5": 0.02, "H6": 0.01, "H7": 0.01, "H8": 0.02, "H9": 0.06, "H10": 0.0, "H11": 0.0, "H12": -0.01, "H13": 0.04, "H14": 0.0, "H15": 0.02, "H16": 0.01, "H17": 0.02, "H18": -0.01, "H19": 0.03, "H20": 0.05, "H21": 0.04, "H22": 0.02}, "mean_basin_volumes_Å3": {"C": 7.5, "H": 6.5, "O": 13.0}}, "structure": {"cell": {"a": 7.984, "b": 9.381, "c": 9.328, "alpha": 68.2, "beta": 68.79, "gamma": 67.62}, "sites": [["C", "2i", -0.0047, 0.3184, 0.4674], ["C", "2i", 0.0699, 0.8261, 0.723], ["C", "2i", 0.1422, 0.2619, 0.3273], ["C", "2i", 0.1829, 0.5298, 0.128], ["C", "2i", 0.2085, 0.1052, 0.8569], ["C", "2i", 0.2758, 0.3706, 0.2295], ["C", "2i", 0.3111, 0.933, 0.9315], ["C", "2i", 0.3428, 0.2089, 0.7679], ["C", "2i", 0.3954, 0.0349, 0.2769], ["C", "2i", 0.4468, 0.4948, 0.2883], ["C", "2i", 0.4703, 0.8636, 0.8048], ["C", "2i", 0.4929, 0.865, 0.3556], ["H", "2i", -0.0214, 0.0569, 0.3576], ["H", "2i", 0.0632, 0.3288, 0.5437], ["H", "2i", 0.0837, 0.7688, 0.4631], ["H", "2i", 0.0896, 0.8426, 0.8248], ["H", "2i", 0.1014, 0.5657, 0.573], ["H", "2i", 0.0725, 0.6019, 0.2042], ["H", "2i", 0.0984, 0.1565, 0.9498], ["H", "2i", 0.205, 0.7607, 0.6594], ["H", "2i", 0.1226, 0.5114, 0.051], ["H", "2i", 0.1404, 0.1052, 0.7737], ["H", "2i", 0.2153, 0.8584, 0.992], ["H", "2i", 0.2685, 0.3292, 0.7084], ["H", "2i", 0.2878, 0.5933, 0.0543], ["H", "2i", 0.3698, 0.9301, 0.0223], ["H", "2i", 0.3365, 0.0365, 0.1864], ["H", "2i", 0.3935, 0.2234, 0.855], ["H", "2i", 0.3625, 0.6201, 0.2601], ["H", "2i", 0.3923, 0.7947, 0.4126], ["H", "2i", 0.4158, 0.8597, 0.7141], ["H", "2i", 0.4411, 0.5268, 0.818], ["H", "2i", 0.4556, 0.1351, 0.5504], ["H", "2i", 0.508, 0.4732, 0.3844], ["O", "2i", 0.063, 0.2621, 0.2138], ["O", "2i", 0.2452, 0.1042, 0.3947], ["O", "2i", 0.3351, 0.3882, 0.3463], ["O", "2i", 0.4318, 0.2956, 0.1212]], "relaxed_in": "r²SCAN+rVV10", "starting_structure": "a measured one from the Crystallography Open Database"}, "ground_state": {"method": "r²SCAN+rVV10", "program": "our DFT code", "energy_above_hull_meV_per_atom": 148, "magnetic_order": "none"}, "notes_on_the_results": {"notes": ["The remaining notes are on the crystal's structure and ground state.", "Its volume ends 7% smaller than in the measured structure from which it began. The calculation leaves out thermal and zero-point expansion."]}, "run_times": {"this_property": ["Our DFT code, r²SCAN+rVV10 single point with Bader charges (76 atoms, 80 k-points): 55 s on 16 vCPUs (Intel Xeon)."]}}